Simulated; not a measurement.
{"formula": "Sb2Se3", "space_group": "Pnma", "property": "sound speeds, the Debye temperature, and rough estimates of the thermal conductivity", "method": {"name": "Christoffel's equation for sound, starting from the crystal as relaxed in BLYP", "program": "dft", "in_general": "The elastic constants, from strained cells in the ground state's own method, give the speeds and the Debye temperature. Cahill's model gives the conductivity of a glass, and Slack's formula a rough one for the crystal, with no scattering calculated and the anharmonicity guessed from Poisson's ratio. In our test on 51 measured crystals, with r²SCAN's elastic constants, Slack's was typically off by a factor of 2.6, either way. The ground state's own program gives the stresses. Our own scripts fit the elastic constants to them, and apply the published formulas."}, "caution": "Some of these results are doubtful; see the notes after them.", "values": {"longitudinal_sound_speed_of_a_polycrystal_in_km/s": null, "shear_sound_speed_of_a_polycrystal_in_km/s": null, "Debye_mean_of_the_sound_speeds_in_km/s": null, "highest_sound_speed_in_any_direction_in_km/s": null, "lowest_sound_speed_in_any_direction_in_km/s": null, "acoustic_impedance_of_a_polycrystal_in_MRayl": null, "Debye_temperature_from_the_elastic_constants_in_K": null, "least_lattice_thermal_conductivity_at_300_K_by_Cahill's_model_in_W/(m_K)": null, "lattice_thermal_conductivity_at_300_K_by_Slack's_formula_in_W/(m_K)": null}, "structure": {"cell": {"a": 19.69, "b": 4.136, "c": 11.587}, "sites": [["Sb", "4c", 0.0376, 0.25, 0.1556], ["Sb", "4c", 0.4107, 0.25, 0.9606], ["Se", "4c", 0.0301, 0.25, 0.6379], ["Se", "4c", 0.1422, 0.25, 0.3153], ["Se", "4c", 0.4066, 0.25, 0.5334]], "relaxed_in": "BLYP", "starting_structure": "a measured one from the Crystallography Open Database"}, "notes_on_the_results": {"notes": ["Sound, from the elastic constants by the DFT code's BLYP: there are no speeds to give.", "Elastic constants in GPa (atoms relaxed under strains of about 1%, x along a and y in the plane of a and b): C₁₁ = 0.1, C₁₂ = 0.1, C₁₃ = 0.2, C₂₂ = 39.2, C₂₃ = 4.1, C₃₃ = 5.0, C₄₄ = 9.8, C₅₅ = 0.2, C₆₆ = 0.0.", "No moduli are given, since the strain ε₆ costs too little to tell whether the crystal is mechanically stable."], "on_the_method": {"caveats": ["Its layers, chains or molecules are all but unbound in this functional, so its volume probably depends on where the relaxation stopped."]}}, "run_times": {"this_calculation": ["BLYP relaxation in a fixed cell for the elastic constants, 7 runs (20 atoms, 60 k-points): from 84 s (3 steps) to 6.4 min (8 steps) on 16 vCPUs, summing to 30 min.", "BLYP single point for the elastic constants (20 atoms, 60 k-points): 44 s on 4 vCPUs (Intel Xeon).", "Together these used 8.0 vCPU-hours."]}}